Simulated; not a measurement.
{"formula": "C6H13N15O5", "space_group": "P-1", "property": "Bader charges", "method": {"name": "r²SCAN+rVV10, with Bader's analysis of the density", "program": "our DFT code", "known_error": "In our tests on over 100 crystals, our DFT code's and VASP's mean charges of an element differed by 0.01 e in the median, and by about 0.3 e at most, in perchlorates, where our DFT code's match a calculation with all the electrons."}, "notes": ["Sites are numbered by element in the order of the structure's list, and are given only where an element's atoms differ by 0.05 e or more.", "A Bader charge is not an oxidation state: in a salt it's usually smaller, and in an alloy it also counts how the atoms share the space.", "Our own script averages the atoms' charges, and gives any maximum of the density on a bond between two like atoms of a non-metal or metalloid to those atoms.", "The remaining notes are on the crystal's structure and ground state.", "In a crystal of molecules, the gap in r²SCAN+rVV10 was typically 35 to 45% narrower than by G₀W₀ in our tests."], "values": {"mean_charges_e": {"C": 1.38, "H": 0.48, "O": -0.7, "N": -0.74}, "charges_of_unlike_sites_e": {"C1": 0.76, "C2": 1.73, "C3": 0.73, "C4": 1.82, "C5": 1.72, "C6": 1.54, "H1": 0.14, "H2": 0.53, "H3": 0.51, "H4": 0.12, "H5": 0.55, "H6": 0.54, "H7": 0.61, "H8": 0.51, "H9": 0.61, "H10": 0.51, "H11": 0.51, "H12": 0.55, "H13": 0.52, "O1": -0.55, "O2": -0.52, "O3": -0.58, "O4": -0.56, "O5": -1.25, "N1": -1.29, "N2": -0.7, "N3": -1.27, "N4": -1.26, "N5": 0.66, "N6": 0.63, "N7": -1.28, "N8": -0.63, "N9": -1.33, "N10": -1.33, "N11": -1.38, "N12": -0.18, "N13": -0.74, "N14": -0.74, "N15": -0.19}, "mean_basin_volumes_Å3": {"C": 5.1, "H": 2.8, "O": 16.3, "N": 12.7}}, "structure": {"cell": {"a": 8.066, "b": 8.427, "c": 11.184, "alpha": 102.68, "beta": 96.73, "gamma": 108.98}, "sites": [["C", "2i", 0.008, 0.2085, 0.2312], ["C", "2i", 0.0661, 0.5495, 0.7028], ["C", "2i", 0.0714, 0.7446, 0.8846], ["C", "2i", 0.2487, 0.0194, 0.8807], ["C", "2i", 0.3369, 0.7964, 0.4599], ["C", "2i", 0.4667, 0.7017, 0.6245], ["H", "2i", 0.0178, 0.2878, 0.0512], ["H", "2i", 0.0475, 0.3566, 0.4273], ["H", "2i", 0.0863, 0.0457, 0.7371], ["H", "2i", 0.1397, 0.2002, 0.2318], ["H", "2i", 0.1676, 0.5274, 0.8768], ["H", "2i", 0.2468, 0.9945, 0.5098], ["H", "2i", 0.2578, 0.6102, 0.0997], ["H", "2i", 0.2853, 0.9291, 0.0362], ["H", "2i", 0.3339, 0.4643, 0.0989], ["H", "2i", 0.3411, 0.9293, 0.6336], ["H", "2i", 0.3786, 0.261, 0.8672], ["H", "2i", 0.4315, 0.595, 0.4344], ["H", "2i", 0.4549, 0.2111, 1.0037], ["O", "2i", 0.1753, 0.9616, 0.3346], ["O", "2i", 0.1758, 0.2123, 0.5529], ["O", "2i", 0.1915, 0.799, 0.1606], ["O", "2i", 0.1982, 0.3156, 0.7529], ["O", "2i", 0.2789, 0.5161, 0.0431], ["N", "2i", 0.0124, 0.3473, 0.3345], ["N", "2i", 0.0842, 0.4267, 0.611], ["N", "2i", 0.1123, 0.5921, 0.8272], ["N", "2i", 0.1233, 0.9604, 0.775], ["N", "2i", 0.1563, 0.3161, 0.6422], ["N", "2i", 0.222, 0.8436, 0.2777], ["N", "2i", 0.2278, 0.8996, 0.9447], ["N", "2i", 0.3032, 0.7569, 0.3325], ["N", "2i", 0.3053, 0.9174, 0.5407], ["N", "2i", 0.3779, 0.1731, 0.9159], ["N", "2i", 0.4132, 0.6926, 0.5012], ["N", "2i", 0.4311, 0.3614, 0.2169], ["N", "2i", 0.4604, 0.8195, 0.7239], ["N", "2i", 0.4676, 0.4127, 0.3422], ["N", "2i", 0.4731, 0.2243, 0.1781]], "relaxed_in": "r²SCAN+rVV10", "starting_structure": "a measured one from the Crystallography Open Database"}, "ground_state": {"method": "r²SCAN+rVV10", "program": "our DFT code", "energy_above_hull_meV_per_atom": 306, "magnetic_order": "none"}, "run_times": {"this_property": ["Our DFT code, r²SCAN+rVV10 single point with Bader charges (78 atoms, 60 k-points): 73 s on 16 vCPUs (Intel Xeon)."]}}